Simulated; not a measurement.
{"formula": "C8H11FN6O7", "space_group": "Cc", "property": "electric field gradients and quadrupole couplings", "method": {"name": "r²SCAN+rVV10", "program": "dft", "known_error": "In our tests on 74 crystals, 83 quadrupole couplings of various elements lay typically 10% from the measured ones, and within 25% four times in five, though small ones can be far off."}, "notes": ["The gradients are for atoms at rest. Vzz is the tensor's principal value of largest size. A coupling is the size of eQVzz/h, for the isotope's tabulated quadrupole moment Q (Stone, IAEA, INDC(NDS)-0833, 2021). A site's number counts its element's sites in the structure's order.", "Our tests had no ²H, and no ¹⁴N in a molecule. Where water or a CH₃, NH₃ or NH₄ group turns, a measured coupling is an average, and can be far smaller.", "The remaining notes are on the crystal's structure and ground state.", "In a crystal of molecules, the gap in r²SCAN+rVV10 was typically 35 to 45% narrower than by G₀W₀ in our tests."], "caution": "Some of these results are doubtful; see the notes after them.", "structure": {"cell": {"a": 9.589, "b": 27.719, "c": 4.686, "beta": 110.09}, "sites": [["C", "4a", 0, 0.0677, 0], ["C", "4a", 0.037, 0.152, 0.9634], ["C", "4a", 0.1004, 0.0682, 0.2846], ["C", "4a", 0.1232, 0.2845, 0.1992], ["C", "4a", 0.1481, 0.3316, 0.2979], ["C", "4a", 0.173, 0.112, 0.4128], ["C", "4a", 0.2439, 0.3413, 0.6057], ["C", "4a", 0.2868, 0.2539, 0.669], ["H", "4a", 0.0488, 0.2758, -0.0275], ["H", "4a", 0.1706, 0.2111, 0.3069], ["H", "4a", 0.224, 0.4423, 0.662], ["H", "4a", 0.2094, 0.4936, 0.5084], ["H", "4a", 0.3071, 0.0832, 0.82], ["H", "4a", 0.3135, 0.1465, 0.7749], ["H", "4a", 0.3841, 0.306, 0.9891], ["H", "4a", 0.3761, 0.0101, 0.1833], ["H", "4a", 0.3953, 0.3897, 0.1211], ["H", "4a", 0.4396, 0.4644, 0.3944], ["H", "4a", 0.5022, 0.0307, 0.0883], ["O", "4a", 0.1055, 0.4113, 0.1658], ["O", "4a", 0.21, 0.4766, 0.6929], ["O", "4a", 0.2746, 0.3808, 0.7356], ["O", "4a", 0.3495, 0.22, 0.8277], ["O", "4a", 0.3943, 0.0269, 0.0149], ["O", "4a", 0.4877, 0.1431, 0.3388], ["O", "4a", 0.5029, 0.3094, 0.3152], ["N", "4a", 0.0755, 0.369, 0.0887], ["N", "4a", 0.1361, 0.1523, 0.2465], ["N", "4a", 0.1899, 0.2478, 0.3748], ["N", "4a", 0.2709, 0.1137, 0.6922], ["N", "4a", 0.3066, 0.3006, 0.7673], ["N", "4a", 0.4706, 0.3907, 0.3388], ["F", "4a", 0.129, 0.0284, 0.4582]], "relaxed_in": "r²SCAN+rVV10", "starting_structure": "a measured one from the Crystallography Open Database"}, "values": {"sites": {"C1": {"Vzz_1e21_V_per_m2": -2.81, "asymmetry": 0.61}, "C2": {"Vzz_1e21_V_per_m2": 2.23, "asymmetry": 0.8}, "C3": {"Vzz_1e21_V_per_m2": 4.53, "asymmetry": 0.28}, "C4": {"Vzz_1e21_V_per_m2": 4.43, "asymmetry": 0.71}, "C5": {"Vzz_1e21_V_per_m2": 2.76, "asymmetry": 0.18}, "C6": {"Vzz_1e21_V_per_m2": 2.92, "asymmetry": 0.31}, "C7": {"Vzz_1e21_V_per_m2": 3.02, "asymmetry": 0.63}, "C8": {"Vzz_1e21_V_per_m2": 2.36, "asymmetry": 0.73}, "H1": {"Vzz_1e21_V_per_m2": 2.66, "asymmetry": 0.01, "isotope": "2H", "quadrupole_coupling_size_MHz": 0.184, "highest_NQR_line_MHz": 0.138}, "H2": {"Vzz_1e21_V_per_m2": 1.89, "asymmetry": 0.21, "isotope": "2H", "quadrupole_coupling_size_MHz": 0.13, "highest_NQR_line_MHz": 0.105}, "H3": {"Vzz_1e21_V_per_m2": 3.58, "asymmetry": 0.1, "isotope": "2H", "quadrupole_coupling_size_MHz": 0.248, "highest_NQR_line_MHz": 0.192}, "H4": {"Vzz_1e21_V_per_m2": 3.22, "asymmetry": 0.13, "isotope": "2H", "quadrupole_coupling_size_MHz": 0.222, "highest_NQR_line_MHz": 0.174}, "H5": {"Vzz_1e21_V_per_m2": 2.85, "asymmetry": 0.18, "isotope": "2H", "quadrupole_coupling_size_MHz": 0.197, "highest_NQR_line_MHz": 0.156}, "H6": {"Vzz_1e21_V_per_m2": 3.31, "asymmetry": 0.14, "isotope": "2H", "quadrupole_coupling_size_MHz": 0.229, "highest_NQR_line_MHz": 0.18}, "H7": {"Vzz_1e21_V_per_m2": 1.84, "asymmetry": 0.27, "isotope": "2H", "quadrupole_coupling_size_MHz": 0.127, "highest_NQR_line_MHz": 0.104}, "H8": {"Vzz_1e21_V_per_m2": 3.38, "asymmetry": 0.12, "isotope": "2H", "quadrupole_coupling_size_MHz": 0.234, "highest_NQR_line_MHz": 0.183}, "H9": {"Vzz_1e21_V_per_m2": 2.75, "asymmetry": 0.2, "isotope": "2H", "quadrupole_coupling_size_MHz": 0.19, "highest_NQR_line_MHz": 0.152}, "H10": {"Vzz_1e21_V_per_m2": 2.77, "asymmetry": 0.08, "isotope": "2H", "quadrupole_coupling_size_MHz": 0.192, "highest_NQR_line_MHz": 0.148}, "H11": {"Vzz_1e21_V_per_m2": 3.64, "asymmetry": 0.12, "isotope": "2H", "quadrupole_coupling_size_MHz": 0.252, "highest_NQR_line_MHz": 0.196}, "O1": {"Vzz_1e21_V_per_m2": -22.6, "asymmetry": 0.69, "isotope": "17O", "quadrupole_coupling_size_MHz": 14.0, "highest_NQR_line_MHz": 3.9}, "O2": {"Vzz_1e21_V_per_m2": -12.4, "asymmetry": 0.85, "isotope": "17O", "quadrupole_coupling_size_MHz": 7.68, "highest_NQR_line_MHz": 2.08}, "O3": {"Vzz_1e21_V_per_m2": -13.7, "asymmetry": 0.57, "isotope": "17O", "quadrupole_coupling_size_MHz": 8.48, "highest_NQR_line_MHz": 2.41}, "O4": {"Vzz_1e21_V_per_m2": -14.1, "asymmetry": 0.37, "isotope": "17O", "quadrupole_coupling_size_MHz": 8.75, "highest_NQR_line_MHz": 2.56}, "O5": {"Vzz_1e21_V_per_m2": -13.0, "asymmetry": 0.81, "isotope": "17O", "quadrupole_coupling_size_MHz": 8.03, "highest_NQR_line_MHz": 2.19}, "O6": {"Vzz_1e21_V_per_m2": -21.5, "asymmetry": 0.78, "isotope": "17O", "quadrupole_coupling_size_MHz": 13.3, "highest_NQR_line_MHz": 3.65}, "O7": {"Vzz_1e21_V_per_m2": 11.7, "asymmetry": 0.99, "isotope": "17O", "quadrupole_coupling_size_MHz": 7.24, "highest_NQR_line_MHz": 1.92}, "N1": {"Vzz_1e21_V_per_m2": -1.56, "asymmetry": 0.36, "Vzz_axis": "at 61° to its shortest bond (to O)", "isotope": "14N", "quadrupole_coupling_size_MHz": 0.773, "highest_NQR_line_MHz": 0.649}, "N2": {"Vzz_1e21_V_per_m2": -6.0, "asymmetry": 0.93, "Vzz_axis": "at 60° to its shortest bond (to C)", "isotope": "14N", "quadrupole_coupling_size_MHz": 2.96, "highest_NQR_line_MHz": 2.91}, "N3": {"Vzz_1e21_V_per_m2": 4.16, "asymmetry": 0.65, "Vzz_axis": "at 85° to the line to its nearest atom, an H", "isotope": "14N", "quadrupole_coupling_size_MHz": 2.05, "highest_NQR_line_MHz": 1.88}, "N4": {"Vzz_1e21_V_per_m2": -6.15, "asymmetry": 0.49, "Vzz_axis": "at 89° to the line to its nearest atom, an H", "isotope": "14N", "quadrupole_coupling_size_MHz": 3.04, "highest_NQR_line_MHz": 2.65}, "N5": {"Vzz_1e21_V_per_m2": -4.72, "asymmetry": 0.99, "isotope": "14N", "quadrupole_coupling_size_MHz": 2.33, "highest_NQR_line_MHz": 2.33}, "N6": {"Vzz_1e21_V_per_m2": -5.95, "asymmetry": 0.47, "Vzz_axis": "at 89° to the line to its nearest atom, an H", "isotope": "14N", "quadrupole_coupling_size_MHz": 2.94, "highest_NQR_line_MHz": 2.55}, "F": {"Vzz_1e21_V_per_m2": 28.6, "asymmetry": 0.09}}}, "ground_state": {"method": "r²SCAN+rVV10", "program": "dft", "energy_above_hull_meV_per_atom": 228, "magnetic_order": "none"}, "notes_on_the_results": {"notes": ["By Löwdin's projections, N2's p orbital along the axis of Vzz holds 1.54 electrons, and the two across it 1.24 each on average; N4's p orbital along the axis of Vzz holds 1.61 electrons, and the two across it 1.30 each on average; N6's p orbital along the axis of Vzz holds 1.54 electrons, and the two across it 1.25 each on average. These counts move charge from anions to cations, so they compare only between sites with like neighbours, and to about 0.03 electron. In our tests such counts followed large changes of a gradient, but not always those of about 10%.", "Where the asymmetry is near 1, Vzz's sign and axis say little.", "The remaining notes are on the crystal's structure and ground state.", "Its volume ends 8% smaller and its cell's a ends 6% shorter than in the measured structure from which it began. The calculation leaves out thermal and zero-point expansion."]}, "run_times": {"this_property": ["r²SCAN+rVV10 single point with electric field gradients (66 atoms, 64 k-points): 25 s on 16 vCPUs (AMD EPYC).", "r²SCAN+rVV10 single point (66 atoms, 64 k-points): 73 s on 16 vCPUs (Intel Xeon).", "Together these used 26 vCPU-minutes."]}}